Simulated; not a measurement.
{"formula": "Tm2YIn3Te6", "space_group": "C2/m", "property": "band gap", "method": {"name": "HSE06, without phonons or spin–orbit coupling", "program": "our DFT code", "known_error": "We have no test on a narrow gap among heavy atoms with 4f electrons in the core, and in our tests on 56 compounds of Tl, Pb or Bi, HSE06 without spin–orbit coupling missed the measured gap by 0.5 eV on average, and was usually too wide."}, "notes": ["Spin–orbit coupling, which is left out, may narrow or close this gap.", "In our tests on 257 tellurides, it took 0.2 eV off the gap in the median, and up to 0.6.", "HSE06's band edges were sought on its k-mesh, at points where the ground state's bands lie at or near their edges, and where its own levels pointed to a narrower gap. So a place that symmetry doesn't fix is usually taken from those bands, and is only rough.", "Real 4f levels can lie within the gap, and absorb light below it.", "Coordinates of k are in the reciprocal axes of the conventional cell.", "The remaining notes are on the crystal's structure and ground state.", "Tm is calculated as trivalent, with its 4f electrons held in the core, so their moment and levels are left out. Its PAW file is pslibrary's, regenerated with an added f projector that was set by agreement with VASP.", "Tm's empty 4f level may really lie below the conduction band, and narrow the gap.", "The ground state's values with spin–orbit coupling are our DFT code's without it, plus the changes that VASP finds in r²SCAN, since our DFT code can't add it with our PAW files that hold 4f electrons in the core."], "caution": "The crystal's structure or ground state is in some doubt; see the notes after the results.", "structure": {"cell": {"a": 7.518, "b": 13.02, "c": 8.405, "beta": 107.33}, "sites": [["Tm", "4g", 0, 0.3331, 0], ["Y", "2a", 0, 0, 0], ["In", "2d", 0, 0.5, 0.5], ["In", "4h", 0, 0.1654, 0.5], ["Te", "4i", 0.2647, 0, 0.7824], ["Te", "8j", 0.2415, 0.1686, 0.219]], "relaxed_in": "r²SCAN+rVV10", "starting_structure": "a calculated one from the Alexandria database"}, "values": {"band_gap_eV": 0.23, "gap_type": "indirect", "valence_top_at": "zone-boundary point k = (0, 0, 0.5)", "conduction_bottom_at": "zone-boundary point k = (0.5, 0.5, −0.5)", "least_direct_gap_eV": 0.83, "least_direct_gap_at": "near k = (0, 0.1, 0.5)", "band_gap_with_spin_orbit_eV": null}, "ground_state": {"method": "r²SCAN+rVV10", "program": "our DFT code", "energy_above_hull_meV_per_atom": 22, "band_gap_eV": 0.0, "band_gap_with_spin_orbit_eV": 0.0, "magnetic_order_without_4f_moments": "none"}, "notes_on_the_results": {"notes": ["The gap with spin–orbit coupling isn't calculated, since our PAW files with 4f electrons in the core are only scalar-relativistic. The change that VASP finds in the ground state's gap can't stand in for it, since that gap is closed or may be inverted.", "The remaining notes are on the crystal's structure and ground state.", "The ground state's bands, in r²SCAN+rVV10, touch or overlap only slightly, and that functional can close a real gap."]}, "run_times": {"this_property": ["Our DFT code, HSE06 single point with band energies, 3 runs (12 atoms, 36 k-points): from 4.5 min (bands at 7 k-points) to 7.0 min (bands at 8 k-points) on 16 vCPUs (Intel Xeon), summing to 17 min."]}}